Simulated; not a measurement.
{"formula": "NbSi2", "space_group": "P6_222", "property": "relaxed structure and ground state", "method": {"name": "r²SCAN0", "program": "dft", "in_general": "The crystal is relaxed with density functional theory in a plane-wave PAW code, using r²SCAN0, a hybrid of r²SCAN with a quarter of exact exchange, with spin. DFT starts from a learned potential's guess (PET-MAD or PET-OMat) where that lies near the starting structure, and from the starting structure too where the guess goes far. A few collinear magnetic orders are tried wherever a moment survives, and the relaxation keeps the starting symmetry unless such an order lowers it. All this is at 0 K, for perfectly ordered crystals, without zero-point energy, spin–orbit coupling, a Hubbard U or long-range dispersion forces. Here r²SCAN relaxes each crystal first and searches its magnetic orders. r²SCAN0 then relaxes it again on a coarser k-mesh, and its energy is corrected to the usual mesh by the change that r²SCAN shows between the two. In HSE06, where we tested it, that leaves an error of about 2 meV per atom in an insulator, and up to 20 in a metal. Where both functionals give a crystal no moments and a gap of over 0.15 eV, and r²SCAN shows that the coarser mesh displaces its structure, that is corrected in the same way."}, "notes": ["r²SCAN0 began from r²SCAN's result, and ran on a coarser k-mesh. Its energy is corrected to the usual mesh by the change that r²SCAN shows between the two, which in a metal leaves it uncertain by 5 to 20 meV per atom."], "structure": {"cell": {"a": 4.763, "c": 6.547}, "sites": [["Nb", "3c", 0.5, 0, 0], ["Si", "6i", 0.1586, 0.3172, 0]], "relaxed_in": "r²SCAN0", "starting_structure": "a measured one from the Crystallography Open Database", "before_relaxation": {"space_group": "P6_222", "cell": {"a": 4.797, "c": 6.592}, "sites": [["Nb", "3c", 0.5, 0, 0], ["Si", "6i", 0.1593, 0.3186, 0]]}}, "values": {"volume_Å3_per_atom": 14.29, "density_g_per_cm3": 5.77, "formation_energy_eV_per_atom": -0.638, "band_gap_eV": 0.0, "magnetic_order": "none"}, "measured": ["Measured at an unlisted temperature: a = 4.797 Å and c = 6.592 Å (Materials Research Society Symposia Proceedings 646 N4.3.1, 2001; COD 1532204). The relaxed volume is 2.1% smaller. In the measured cell, the relaxed fractional coordinates put every atom within 0.01 Å of its measured place."], "notes_on_the_results": {"notes": ["Relaxed NbSi₂: space group P6_222, 9 atoms in the primitive cell, 14.29 Å³ per atom, 5.77 g/cm³", "Neighbours: Nb has 10 Si (4 at 2.60, 4 at 2.72 and 2 at 2.82 Å) and 4 Nb at 3.23 Å. Si has 5 Si (2 at 2.54, 1 at 2.62 and 2 at 2.82 Å) and 5 Nb (2 at 2.60, 2 at 2.72 and 1 at 2.82 Å).", "Formation energy: −0.638 eV per atom, from bcc Nb (space group Im-3m) and Si (space group Fd-3m).", "Magnetism: no moments. No lower state with moments came from a search in r²SCAN, or from a start with high spins in r²SCAN0.", "r²SCAN had relaxed the crystal to 14.56 Å³ per atom.", "Band gap (r²SCAN0): none, so it is a metal."]}, "run_times": {"this_calculation": ["r²SCAN single point, 7 runs (9 atoms): from 3 s (108 k-points) to 12 s (968 k-points) on 4 vCPUs (AMD EPYC), summing to 60 s.", "r²SCAN relaxation (9 atoms, 384 k-points, 4 steps): 10 s on 4 vCPUs (AMD EPYC).", "r²SCAN0 single point, 3 runs (9 atoms, 108 k-points): from 58 s to 2.0 min (spin-polarised) on 16 vCPUs, summing to 4.2 min.", "r²SCAN0 relaxation (9 atoms, 108 k-points, 5 steps): 85 s on 16 vCPUs (AMD EPYC).", "Together these used 94 vCPU-minutes."]}}